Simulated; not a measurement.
{"formula": "KLiSrCl4", "space_group": "P2_1/m", "property": "spin–orbit splittings at the band edges", "method": {"name": "r²SCAN with spin–orbit coupling", "program": "dft", "known_error": "In our tests on 11 semiconductors with no atom heavier than tellurium, r²SCAN's split-off energies were typically 5% under the measured ones (in Carrier and Wei, arXiv:cond-mat/0403409), while its gaps are usually too narrow, and its spin splittings have had only one test against measurement (Sakano et al., arXiv:1205.3005)."}, "notes": ["The bands, and so the gap, were made self-consistent with spin–orbit coupling, with no atom moved.", "The crystal has an inversion, which with time reversal keeps every level twofold, so no band's spins are split.", "The remaining notes are on the crystal's structure and ground state.", "The gap of a halide in r²SCAN+rVV10 is typically 25 to 35% too narrow, by our tests."], "structure": {"cell": {"a": 6.746, "b": 6.72, "c": 8.462, "beta": 108.54}, "sites": [["K", "2e", 0.2402, 0.25, 0.4373], ["Li", "2e", 0.7271, 0.25, 0.8051], ["Sr", "2e", 0.2717, 0.25, 0.9436], ["Cl", "2e", 0.9277, 0.25, 0.6353], ["Cl", "2e", 0.9291, 0.25, 0.0819], ["Cl", "4f", 0.5087, 0.4959, 0.2309]], "relaxed_in": "r²SCAN+rVV10", "starting_structure": "a calculated one from the Alexandria database"}, "values": {"r²SCAN_gap_without_the_coupling_eV": 5.83, "r²SCAN_gap_with_the_coupling_eV": 5.83, "valence_top_at": "Γ", "conduction_bottom_at": "Γ", "valence_spin_splitting_meV": 0, "valence_spin_splitting_coefficient_α_eV_Å": 0, "conduction_spin_splitting_meV": 0, "conduction_spin_splitting_coefficient_α_eV_Å": 0}, "ground_state": {"method": "r²SCAN+rVV10", "program": "dft", "energy_above_hull_meV_per_atom": 46, "magnetic_order": "none"}, "notes_on_the_results": {"notes": ["Without the coupling, neither edge is a threefold level that lies clear of the other bands, so no split-off energy is given."]}, "run_times": {"this_property": ["r²SCAN single point (14 atoms, 24 k-points): 12 s on 4 vCPUs (Intel Xeon).", "r²SCAN single point (14 atoms, 120 k-points): 4 s on 16 vCPUs (AMD EPYC).", "r²SCAN single point with band energies (14 atoms, 24 k-points, bands at 84 k-points): 18 s on 16 vCPUs (Intel Xeon).", "r²SCAN single point with band energies (14 atoms, 24 k-points, bands at 26 k-points): 23 s on 4 vCPUs (Intel Xeon).", "r²SCAN+SOC single point with band energies (14 atoms, 24 k-points, with a search for the band edges over many further k-points): 17 s on 16 vCPUs (Intel Xeon).", "Together these used 13 vCPU-minutes."]}}